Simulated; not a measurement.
{"formula": "Mg6IrZn5", "space_group": "P2/m", "property": "Bader charges", "method": {"name": "r²SCAN, with Bader's analysis of the density", "program": "our DFT code", "known_error": "In our tests on over 100 crystals, our DFT code's and VASP's mean charges of an element differed by 0.01 e in the median, and by about 0.3 e at most, in perchlorates, where our DFT code's match a calculation with all the electrons."}, "notes": ["Sites are numbered by element in the order of the structure's list, and are given only where an element's atoms differ by 0.05 e or more.", "A Bader charge is not an oxidation state: in a salt it's usually smaller, and in an alloy it also counts how the atoms share the space.", "Our own script averages the atoms' charges, and gives any maximum of the density on a bond between two like atoms of a non-metal or metalloid to those atoms.", "Electrons between the atoms, as in an electride, count as an atom's unless the density has a maximum there.", "The values leave out spin–orbit coupling."], "structure": {"cell": {"a": 4.785, "b": 6.018, "c": 7.242, "beta": 106.54}, "sites": [["Mg", "2i", 0, 0.2408, 0], ["Mg", "4o", 0.2656, 0.2437, 0.6747], ["Ir", "1d", 0.5, 0, 0], ["Zn", "1e", 0.5, 0.5, 0], ["Zn", "2m", 0.2608, 0, 0.329], ["Zn", "2n", 0.2506, 0.5, 0.3452]], "relaxed_in": "r²SCAN", "starting_structure": "a calculated one from the Alexandria database"}, "values": {"mean_charges_e": {"Mg": 1.54, "Ir": -3.01, "Zn": -1.25}, "charges_of_unlike_sites_e": {"Zn1": -1.06, "Zn2": -1.14, "Zn3": -1.46}, "mean_basin_volumes_Å3": {"Mg": 6.1, "Ir": 35.8, "Zn": 25.5}}, "ground_state": {"method": "r²SCAN", "program": "our DFT code", "energy_above_hull_meV_per_atom": 73, "magnetic_order": "none"}, "run_times": {"this_property": ["Our DFT code, r²SCAN single point with Bader charges (12 atoms, 432 k-points): 18 s on 16 vCPUs (AMD EPYC)."]}}